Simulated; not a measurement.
{"formula": "Ba2DyCu3O7", "space_group": "Pmmm", "property": "magnetic ground state among collinear orders", "method": {"name": "r²SCAN", "program": "our DFT code", "known_error": "On oxides and halides that come out as metals without a U in our tests, it told rightly whether a magnet has a net moment or is an antiferromagnet in 25 of 44, and gave moments to 32 of 38 that have no magnetic order. Its competing phases and elements may have used one too. Put on one zero, their energies agreed within 0.13 meV per atom in nine of ten, but about one magnetic run in fifty ended in another state."}, "notes": ["The moments are spins alone, and a site's is that within a sphere whose radius is about 0.4 of its atom's shortest bond.", "A label such as Cu2 counts that element's sites, in the structure's order.", "Dy is calculated as trivalent, with its 4f electrons held in the core, so their moment and levels are left out. Its PAW file is pslibrary's, regenerated with an added f projector that was set by agreement with VASP.", "Without a U, r²SCAN can turn an insulating oxide or halide with moments into a metal.", "r²SCAN can give a metal moments that are too large, or that the real one lacks, and can choose the wrong order."], "caution": "Some of these results are doubtful; see the notes after them.", "values": {"magnetic_order_without_4f_moments": "antiferromagnetic", "kind_of_order_is_decided_in_this_method": true, "net_moment_without_4f_moments_μB_per_formula_unit": 0.0, "site_moments_without_4f_moments_μB": {"Cu2": [0.4, -0.4]}, "list_of_orders": [{"order": "the ground state's order (spins opposed in all of the Cu2–Cu2 pairs at 3.38 Å, all at 3.81 Å, all at 3.87 Å and none at 8.26 Å)", "energy_meV_per_magnetic_atom": -20}, {"order": "spins opposed in none of the Cu2–Cu2 pairs at 3.38 Å, all at 3.81 Å, all at 3.87 Å and all at 8.26 Å", "energy_meV_per_magnetic_atom": -20}, {"order": "spins opposed in none of the Cu2–Cu2 pairs at 3.38 Å, all at 3.81 Å, all at 3.87 Å and none at 8.26 Å", "energy_meV_per_magnetic_atom": -19.4}, {"order": "parallel spins (0.1 μB on Cu)", "energy_meV_per_magnetic_atom": 0}]}, "structure": {"cell": {"a": 3.818, "b": 3.866, "c": 11.631}, "sites": [["Ba", "2q", 0, 0, 0.3178], ["Dy", "1a", 0, 0, 0], ["Cu", "1h", 0.5, 0.5, 0.5], ["Cu", "2t", 0.5, 0.5, 0.1449], ["O", "1d", 0.5, 0, 0.5], ["O", "2r", 0, 0.5, 0.1218], ["O", "2s", 0.5, 0, 0.1221], ["O", "2t", 0.5, 0.5, 0.341]], "relaxed_in": "r²SCAN", "starting_structure": "a calculated one from the Materials Project"}, "ground_state": {"method": "r²SCAN", "program": "our DFT code", "energy_above_hull_meV_per_atom": 9}, "notes_on_the_results": {"notes": ["By their coarse meshes of k-points, the list's energies can be several meV off.", "Spins are opposed in all of the Cu2–Cu2 pairs at 3.37 Å and in all at 3.82 Å. The pairs that O bridges at over 140° are Cu–O–Cu at 3.82 Å (164°) and 3.87 Å (164°), all opposed.", "This is the lowest state found from ten collinear starts. The list's distances and energies, per magnetic atom, are from rougher runs with fewer k-points, on the structure relaxed from parallel spins. With the two compared states relaxed and with the full k-points, this state lies 26 meV per magnetic atom below the state without moments. The list leaves out further states, from 0.0 up. The atoms that count as magnetic here are 2/3 of the Cu."]}}